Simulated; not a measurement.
{"formula": "CsSmCdSe3", "space_group": "Cmcm", "property": "relaxed structure and ground state", "method": {"name": "r²SCANh", "program": "our DFT code", "in_general": "The crystal is relaxed with density functional theory in our DFT code, a plane-wave PAW code, using r²SCANh, a hybrid of r²SCAN with a tenth of exact exchange, with spin. DFT starts from a learned potential's guess (PET-MAD or PET-OMat) where that lies near the starting structure, and from the starting structure too where the guess goes far. A few collinear magnetic orders are tried wherever a moment survives, and the relaxation keeps the starting symmetry unless such an order lowers it. All this is at 0 K, for perfectly ordered crystals, without zero-point energy, spin–orbit coupling, a Hubbard U or long-range dispersion forces. Here r²SCAN relaxes each crystal first and searches its magnetic orders. r²SCANh then relaxes it again on a coarser k-mesh, and its energy is corrected to the usual mesh by the change that r²SCAN shows between the two. That leaves an error of about 2 meV per atom in an insulator, and up to 20 in a metal. Where both functionals give a crystal no moments and a gap of over 0.15 eV, and r²SCAN shows that the coarser mesh displaces its structure, that is corrected in the same way.", "caveats": ["Holding 4f in the core can leave false steps in formation energy against La and Lu, which keep it in the valence. We haven't measured them in r²SCANh. A frozen 4f shell overstates the lanthanides' contraction. In our r²SCAN tests against measured cells, insulators' volumes were typically 2% too large with Pr or Nd and 1 to 2% too small with Dy to Tm, against 0.5% too large with Y, La or Lu.", "Our PAW files hold the 4f electrons of Sm in the core, as those of a trivalent ion, so its 4f moments and levels are left out unless a method treats that shell by name."]}, "notes": ["Sm is calculated as trivalent, with its 4f electrons held in the core, so their moment and levels are left out. Its PAW file is pslibrary's, regenerated by Quantum ESPRESSO 7.5's atomic code with an added f projector that was set by agreement with VASP.", "Holding 4f in the core can leave false steps in formation energy against La and Lu, which keep it in the valence. We haven't measured them in r²SCANh. A frozen 4f shell overstates the lanthanides' contraction. In our r²SCAN tests against measured cells, insulators' volumes were typically 2% too large with Pr or Nd and 1 to 2% too small with Dy to Tm, against 0.5% too large with Y, La or Lu."], "structure": {"cell": {"a": 4.336, "b": 16.102, "c": 11.308}, "sites": [["Cs", "4c", 0, 0.2572, 0.25], ["Sm", "4a", 0, 0, 0], ["Cd", "4c", 0, 0.5401, 0.25], ["Se", "4c", 0, 0.9409, 0.25], ["Se", "8f", 0, 0.3804, 0.5498]], "relaxed_in": "r²SCANh", "starting_structure": "a measured one from the Crystallography Open Database", "before_relaxation": {"space_group": "Cmcm", "cell": {"a": 4.3, "b": 15.779, "c": 11.201}, "sites": [["Cs", "4c", 0, 0.2575, 0.25], ["Sm", "4a", 0, 0, 0], ["Cd", "4c", 0, 0.5407, 0.25], ["Se", "4c", 0, 0.9397, 0.25], ["Se", "8f", 0, 0.3783, 0.5488]]}}, "values": {"volume_Å3_per_atom": 32.89, "density_g_per_cm3": 5.32, "band_gap_eV": 3.15, "least_direct_gap_eV": 3.15, "magnetic_order_without_4f_moments": "none"}, "measured": ["Measured at 153 K: a = 4.300 Å, b = 15.779 Å and c = 11.201 Å (Mitchell et al., Inorganic Chemistry, 2003; COD 4313791). The relaxed volume is 3.9% larger. In the measured cell, the relaxed fractional coordinates put every atom within 0.04 Å of its measured place."], "notes_on_the_results": {"notes": ["Relaxed CsSmCdSe₃: space group Cmcm, 12 atoms in the primitive cell, 32.89 Å³ per atom, 5.32 g/cm³", "Neighbours: Cs has 8 Se (2 at 3.67, 4 at 3.84 and 2 at 3.93 Å). Sm has 6 Se (4 at 2.95 and 2 at 2.98 Å) [SmSe₆ octahedron, angles 86 to 94°]. Cd has 4 Se (2 at 2.60 and 2 at 2.69 Å) [CdSe₄ tetrahedron, angles 107 to 121°]. Se1 has 2 Cd at 2.69 Å (107° apart), 2 Sm at 2.98 Å and 2 Cs at 3.67 Å. Se2 has 1 Cd at 2.60 Å, 2 Sm at 2.95 Å and 3 Cs (2 at 3.84 and 1 at 3.93 Å). The shortest Sm–Cd distance is 3.62 Å.", "Formation energy: −1.667 eV per atom, from bcc Cs (space group Im-3m), rhombohedral Sm (space group R-3m), hcp Cd (space group P6_3/mmc) and trigonal Se (space group P3_121).", "Magnetism: no moments. Sm's 4f moment is left out, since its 4f electrons are held in the core.", "r²SCAN had relaxed the crystal to 32.94 Å³ per atom.", "Band gap (r²SCANh): 3.15 eV, direct, at Γ. On this structure r²SCAN's gap is 2.60 eV, and direct."]}, "run_times": {"this_calculation": ["Our DFT code, r²SCAN single point, 4 runs (12 atoms): from 13 s (24 k-points, spin-polarised) to 29 s (120 k-points) on 4 vCPUs, summing to 72 s.", "Our DFT code, r²SCAN relaxation (12 atoms, 24 k-points, 5 steps): 30 s on 4 vCPUs (Intel Xeon).", "Our DFT code, r²SCANh relaxation (12 atoms, 20 k-points, 4 steps): 4.0 min on 16 vCPUs (AMD EPYC).", "Our DFT code, r²SCAN single point with band energies (12 atoms, 24 k-points, bands at 49 k-points): 6 s on 16 vCPUs (AMD EPYC).", "Our DFT code, r²SCAN single point with band energies (12 atoms, 24 k-points, bands at 4 k-points): 7 s on 4 vCPUs (AMD EPYC).", "Our DFT code, r²SCANh single point with band energies (12 atoms, 24 k-points, bands at 1 k-point): 1.7 min on 16 vCPUs (AMD EPYC).", "Together these used 1.7 vCPU-hours."]}}